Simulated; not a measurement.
{"formula": "HfNb2Ge", "space_group": "Cmcm", "property": "Bader charges", "method": {"name": "r²SCAN, with Bader's analysis of the density", "program": "our DFT code", "known_error": "In our tests on over 100 crystals, our DFT code's and VASP's mean charges of an element differed by 0.01 e in the median, and by about 0.3 e at most, in perchlorates, where our DFT code's match a calculation with all the electrons."}, "notes": ["A Bader charge is not an oxidation state: in a salt it's usually smaller, and in an alloy it also counts how the atoms share the space.", "Our own script averages the atoms' charges, and gives any maximum of the density on a bond between two like atoms of a non-metal or metalloid to those atoms.", "Electrons between the atoms, as in an electride, count as an atom's unless the density has a maximum there.", "The values leave out spin–orbit coupling."], "structure": {"cell": {"a": 3.637, "b": 19.805, "c": 4.052}, "sites": [["Hf", "4c", 0, 0.1959, 0.25], ["Nb", "4c", 0, 0.5658, 0.25], ["Nb", "4c", 0, 0.9403, 0.25], ["Ge", "4c", 0, 0.3359, 0.25]], "relaxed_in": "r²SCAN", "starting_structure": "a calculated one from the Alexandria database"}, "values": {"mean_charges_e": {"Hf": 1.36, "Nb": 0.19, "Ge": -1.74}, "mean_basin_volumes_Å3": {"Hf": 15.8, "Nb": 17.3, "Ge": 22.5}}, "ground_state": {"method": "r²SCAN", "program": "our DFT code", "energy_above_hull_meV_per_atom": 32, "magnetic_order": "none"}, "run_times": {"this_property": ["Our DFT code, r²SCAN single point with Bader charges (8 atoms, 640 k-points): 76 s on 4 vCPUs (Intel Xeon)."]}}